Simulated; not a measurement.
{"material": "amorphous Si₀.₆Al₀.₄O₁.₈ on 4H-SiC", "family": "amorphous insulators on GaN and silicon carbide", "design": {"channel": "4H-SiC", "host": "Si", "guest": "Al", "share": 0.4, "nitrogen": 0}, "what": "band alignment of amorphous Si₀.₆Al₀.₄O₁.₈ on 4H-SiC(0001)", "method": "The line-up is the mean of 10 stacks in r²SCAN, and the insulator's edges are the median of 6 vibrating cells in dielectric-dependent PBE0. All were quenched with the learned potential PET-MAD. The channel's edges are HSE06's, with spin–orbit coupling. The code is our DFT code, but for the channel's lattice and spin–orbit shift and the permittivity, which are VASP's. The interfaces are abrupt, with no interlayer. A stack has a gap if r²SCAN gives it over 0.3 eV at its one k-point. The others are averaged in, and the barriers are unsound if they are the majority. The optical permittivity is from r²SCAN in VASP.", "check_against_measurements": {"summary": "Barriers for holes were compared with 18 photoemission values from three groups, mostly of simple oxides on GaN. A change of insulator within one group's values was 0.63 eV off, against 1.03 eV for predicting no change, but among the metal oxides alone it was hardly better than predicting no change. Barriers for electrons failed the same check (1.6 eV off, no better than no change), and oxynitrides, the interface's own dipole and the other properties are unchecked.", "properties": {"barrier for holes": {"bar": "missed, with an error in a change of 0.63 eV, where 0.5 was allowed and predicting no change gives 1.03", "least_change_taken_as_resolved": "0.65 eV"}}, "failed": {"barrier for electrons": "an error in a change of 1.63 eV, against a bar of 0.50 and 1.60 for predicting no change"}}, "known_limit": "Against 12 measured cases on GaN and SiC, ten of this method's conduction edges were within about 0.8 eV, as often high as low. MgO's was about 3 eV too low, and that of an oxide of Al and Ti 1.5 eV too high. So a change in the barrier for electrons between insulators was no better than predicting none.", "caveats": ["By our own rule, a cell is partly crystallised if its cations' strongest Bragg peak is over half a perfect crystal's. Glassy ones have 0.15 to 0.4 of it, and some lie between.", "The hybrid's gaps of these glasses can miss those of real films by about 2 eV either way. Silica's is 9.9 eV against a measured 8.9 (Afanas'ev and Stesmans, 2000), and MgO's barriers on GaN are 2.3 eV for holes and 0.1 for electrons, against a measured 1.2 and 2.8 (Supardan and colleagues, 2019)."], "against_photoemission": "This very pair wasn't compared. In the check's SiO₂ on 4H-SiC, the insulator's conduction edge over the channel's valence edge is 0.13 eV above one group's measured value, and the barrier for holes is 0.88 eV above one group's measured value. This design may miss by another amount.", "percent_of_stacks_with_a_gap": 100.0, "channel_gap_ev": 3.137, "values": {"electron_barrier_ev": 2.058, "hole_barrier_ev": 3.514, "insulator_gap_ev": 8.708, "density_g_cm3": 2.327, "optical_permittivity": 2.228}, "standard_errors_of_sampling": {"electron_barrier_ev": 0.232, "hole_barrier_ev": 0.237, "insulator_gap_ev": 0.133, "density_g_cm3": 0.031, "optical_permittivity": 0.021}, "partly_crystallised_but_counted_with_the_rest": {"stacks": "0 of 10", "cells_of_the_glass": "0 of 6"}, "definitions": "The barrier for holes is the channel's valence edge less the insulator's, and that for electrons is the insulator's conduction edge less the channel's. By our own rule, the glass's valence edge passes over one filled level for every 20 anions, which in oxides usually puts it 0.2 to 0.7 eV under the highest, and with nitrogen can put it further. Its conduction edge passes over up to as many empty levels that are spread over fewer than ten atoms.", "run_times": ["r²SCAN and HSE06 on the channel's crystal in our DFT code (8 atoms): 8 s on 16 vCPUs (Intel Xeon).", "melt, quench and vibrations of the glass with PET-MAD, 6 runs (112 atoms): 2,626 to 3,510 s each on 4 vCPUs (AMD EPYC).", "r²SCAN relaxation of the glass in our DFT code, 6 runs (112 atoms): 91 to 248 s each on 16 vCPUs (AMD EPYC, Intel Xeon).", "levels of the glass in our DFT code, once with HSE06 and twice with dielectric-dependent PBE0, 6 runs (112 atoms): 170 to 353 s each on 16 vCPUs (AMD EPYC, Intel Xeon).", "melt and quench of the insulator on the channel with PET-MAD, 10 runs (292 atoms): 767 to 2,076 s each on 16 vCPUs (AMD EPYC, Intel Xeon).", "r²SCAN relaxation of the stack in our DFT code, 10 runs (388 atoms): 152 to 309 s each on 16 vCPUs (AMD EPYC)."]}